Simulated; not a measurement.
{"formula": "C14H10N6S4Zn", "space_group": "P2_12_12", "property": "point defect", "of": {"defect": "P on N's site", "site": ["N", "4c", 0.047, 0.8834, 0.9802]}, "method": {"name": "r²SCAN+rVV10 supercell at one k-point, searched from several starting structures in PBEsol, relaxed in VASP, given its energies by single points in our DFT code, corrected for its size, and set against HSE06's band edges", "program": "VASP 6.6.1 for the supercells' structures, with our DFT code for their energies, our DFT code for the band edges and the permittivity, and pydefect 0.10.1 for the correction", "known_error": "This sort of defect wasn't checked systematically, but donors' levels deeper than 0.1 eV were 0.4 eV from measured ones on average, and anion vacancies' 0.6 eV, and localised holes were up to 0.8 eV too deep; formation energies were 0.5 eV off for Schottky and Frenkel pairs, nearly all in halides, and a like calculation of neutral oxygen vacancies was 0.8 eV off. All those tests but the oxygen vacancies' had VASP's energies for the supercells, and not our DFT code's. The cells weren't relaxed again in our DFT code, which would usually change the energies only slightly."}, "notes": ["Charges from +2 to −2 were calculated, in a supercell of 140 atoms whose images lie 10.8 Å apart. There, at one mean-value k-point, away from Γ, VASP relaxed 18 defect structures with PBEsol, and then, with r²SCAN+rVV10, the best at each charge that the defect held. A relaxation stops, often at its first step in the second functional, once it is predicted to gain under 4 meV more in the first or 8 meV in the second, and that gain is counted. One that runs out of steps may have up to 50 meV left. The size correction (after Kumagai and Oba) uses a static permittivity of 5.1 to 5.4 by axis. Of three sites it is on the one that is lowest at a charge of 0, by 0.02 and 0.04 eV in PBEsol. Its other charges were started only there, and on another site its levels may differ.", "An electron that might trap itself beside it wasn't sought. Only the nearest neighbours are listed, so longer bonds may be left out. HSE06 often makes so wide a gap too narrow, by a few tenths of an eV or, in the widest, by over 2 eV, so levels may lie further from one edge or both than is given, and one just inside the true gap may be missed. The edges' error also passes into the formation energies of charged states, and of those with a shallow or localised carrier."], "caution": "Some of these results are doubtful; see the notes after them.", "values": {"host_band_gap_eV": 2.63, "stable_charges": [2, 1, 0], "transition_levels": [{"charges": "+2/+1", "above_valence_band_eV": null, "below_conduction_band_eV": null}, {"charges": "+1/0", "above_valence_band_eV": 1.27, "below_conduction_band_eV": 1.36, "kind": "hole localised at the defect"}], "formation_energy_with_fermi_level_at_valence_band_top_eV": {"+2": 2.13, "+1": 2.17, "0": 3.45}, "formation_energy_with_fermi_level_in_mid_gap_eV": 3.45, "growth_for_these_energies": {"chemical_potentials_from_elements_at_0_K_eV": {"P": -1.57, "N": -0.09}, "in_equilibrium_with": ["the phases into which the crystal would decompose, in its place", "elemental C", "solid C₃H₆N₆", "solid (NH₄)₂S₅ from the Materials Project", "solid (NH₄)₂S from OQMD", "solid PN₃H₆S from the Materials Project"]}, "unpaired_electrons": {"+2": 0, "+1": 1, "0": 0}}, "structure": {"cell": {"a": 12.85, "b": 12.652, "c": 5.391}, "sites": [["Zn", "2a", 0, 0, 0.1842], ["C", "4c", 0.0343, 0.3807, 0.132], ["C", "4c", 0.0365, 0.4551, 0.9413], ["C", "4c", 0.0817, 0.8233, 0.8363], ["C", "4c", 0.1022, 0.2967, 0.1247], ["C", "4c", 0.109, 0.4448, 0.7505], ["C", "4c", 0.17, 0.0547, 0.5684], ["C", "4c", 0.1766, 0.3604, 0.7536], ["N", "4c", 0.047, 0.8834, 0.9802], ["N", "4c", 0.1107, 0.0511, 0.4029], ["N", "4c", 0.1705, 0.2893, 0.9375], ["H", "4c", 0.0225, 0.6151, 0.2801], ["H", "4c", 0.1033, 0.2334, 0.2596], ["H", "4c", 0.1153, 0.5029, 0.6039], ["H", "4c", 0.217, 0.2228, 0.9279], ["H", "4c", 0.2362, 0.3465, 0.6144], ["S", "4c", 0.1294, 0.7381, 0.6433], ["S", "4c", 0.2468, 0.5581, 0.206]], "relaxed_in": "r²SCAN+rVV10", "starting_structure": "a measured one from the Crystallography Open Database"}, "ground_state": {"method": "r²SCAN+rVV10", "program": "our DFT code", "energy_above_hull_meV_per_atom": 227, "magnetic_order": "none"}, "notes_on_the_results": {"notes": ["Aligned by the mean electrostatic potential, HSE06's valence-band top lies 0.40 eV below r²SCAN+rVV10's, and its conduction-band bottom 0.36 eV above r²SCAN+rVV10's, whose gap is 1.86 eV with the supercell's settings. Unless it is said below, a deep level stays put while those edges move, so its depth changes by that edge's shift.", "The formation energies and levels are from single points in our DFT code with r²SCAN+rVV10, at the same k-point, on the structures that VASP relaxed: the perfect cell's and the defect's at charges of +2, +1 and 0, and also as the trapped hole distorts it. The elements' energies are our DFT code's too, as the chemical potentials are. The structures, the spins, the orbitals that decide which states count and the relaxation that follows a capture are VASP's. So are r²SCAN's own gap and band edges above, and the energy by which the perfect crystal traps a carrier, which therefore compares only roughly with the energies here.", "The level (+2/+1) isn't settled, since if the localised hole comes out too deep, it comes out too near the valence band. The crossing (+2/0) doesn't depend on that, and lies 0.66 eV above the valence-band top. At the level (+1/0) the hole is localised on and around one S (one with 1 C neighbour). Its energy is taken from the orbital that it empties, in the distorted cell with that orbital filled, since r²SCAN would spread it out, and moves with the valence-band top from r²SCAN to HSE06. In our tests holes that spread this far over their neighbours came out 0.2 to 0.3 eV too deep in a cell of the usual size.", "At a charge of 0, it has 1 C at 1.60 Å, where N had 1 C at 1.17 Å, and lies 1.0 Å off the site. At a charge of +2, it has 1 C at 1.67 Å, where N had 1 C at 1.17 Å, and lies 1.6 Å off the site, and one Zn atom has moved 1.8 Å away from the defect's site. At a charge of +1 the defect has the localised hole. 31% of its orbital is on one S, with 27% on one P, 18% on another S and 12% on one C, up to 4.4 Å away. The first S's bond to C, of 1.60 Å, shortens by 0.03 Å. Of the atoms that hold it, one P and one S close from 3.80 to 2.83 Å.", "By these energies the crystal can't form from H₂ and N₂ at 1000 K and 1 bar (−0.71 eV for H and −1.03 eV for N), so, of the growths that its competing phases allow, the one that needs the least of those gases is taken, whether or not it is the best. These energies put the crystal 227 meV per atom above its competing phases of other formulas, so it is taken as level with them, which narrows the chemical potentials' range or fixes them.", "The following capture's numbers are only for information, and aren't settled, since the carrier is loosely trapped, and in GaN such a one's emission came out 0.8 eV too low. At a charge of +1 the defect can capture an electron from the conduction-band bottom, which frees 1.36 eV. The atoms then move, by 7.0 amu^½ Å in mass-weighted distance, and give 0.73 eV to phonons, so the emission peaks at 0.63 eV. Of that relaxation, 0.19 eV is the correction for the cell's size, mostly for the ions' polarisation beyond it. The motion and its forces are only those within the cell. By the forces that set off that motion, the phonons' mean energy is 53 meV, and so the Huang–Rhys factor is 14. That makes the band 0.46 eV wide at half its height in the cold, and 0.53 eV at 300 K. The two states' parabolas cross 0.14 eV up, which is the classical barrier to capture without light. Any error in HSE06's gap passes into these energies.", "By this method a hole also traps itself in the perfect crystal, by 0.24 eV, so no more than the rest of its depth binds it to the defect.", "These numbers aren't settled, and are only for information. Counted from the valence-band top, the runs put the level (+2/+1) at 0.04 eV.", "No growth is in equilibrium with so unstable a crystal. Its own atoms' chemical potentials are on average 0.23 eV higher than those that are used, and one element's may be many times that, which would shift the formation energies, but not the levels. The supercell's shape and volume were held, and the strain around this P reaches its images, so the formation energies may be too high or too low.", "The remaining notes are on the crystal's structure and ground state.", "In our tests on crystals of molecules, so narrow a gap in r²SCAN+rVV10 was typically 25 to 40% narrower than HSE06's, which may itself be too narrow."]}, "run_times": {"this_property": ["Our DFT code, r²SCAN single point, 2 runs (70 atoms): 8 s (12 k-points) and 15 s (40 k-points) on 16 vCPUs (AMD EPYC).", "Our DFT code, r²SCAN single point with band energies, 3 runs (70 atoms): from 13 s (12 k-points, bands at 17 k-points) to 38 s (12 k-points, bands at 52 k-points) on 16 vCPUs (AMD EPYC), summing to 68 s.", "Our DFT code, HSE06 single point with band energies (70 atoms, 8 k-points, bands at 1 k-point): 3.1 min on 32 vCPUs (Intel Xeon).", "Our DFT code, r²SCAN DFPT Γ-point phonons, permittivity and Born charges with their ground state (70 atoms, 24 k-points, further k-points of its own for the field's response): 5.0 min on 16 vCPUs (AMD EPYC).", "pydefect, finite-size charge corrections, 32 runs: 2 to 9 s each on 4 vCPUs, summing to 1.8 min.", "Our DFT code, r²SCAN+rVV10 single point, 5 runs (140 atoms, 1 k-point): from 94 s (charged cell) to 4.8 min (spin-polarised, charged cell) on 4 vCPUs (Intel Xeon), summing to 12 min.", "Our DFT code, r²SCAN+rVV10 single point with band energies, 2 runs (70 atoms, 32 k-points): 63 s (bands at 4 k-points) and 11 min (bands at 12 k-points) on 4 vCPUs (Intel Xeon).", "Its runs, timed or not, include those on the perfect crystal, and any on an element, but not those behind its hull of competing phases."]}}